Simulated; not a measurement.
{"property": "core-level binding energies and their shifts (XPS)", "surface": "amorphous Ta₂O₅ with 4.7 OH per nm²", "species": "What this step leaves on the surface.", "step": "Later ligand exchange, on amorphous Ta₂O₅ with 4.7 OH per nm²: first Hf(NEtMe)₄ binds at O–H and loses NEtMe as HNEtMe; and in this step the grafted group loses NEtMe as HNEtMe to another O–H", "equation": "O–H* + O–Hf(NEtMe)₃* → (O)₂Hf(NEtMe)₂* + HNEtMe", "notation": "A star marks what is bound to the surface. The atoms before a grafted atom count the surface's hydrogens that its ligands have taken, and it may be bonded to more. NEtMe is ethylmethylamido.", "molecules": ["Hf(NEtMe)₄, tetrakis(ethylmethylamido)hafnium (TEMAH)", "HNEtMe, ethylmethylamine"], "structure_from": "r²SCAN+rVV10 in our DFT code relaxed it, after a search with a learned potential. In that functional the step's energy is -0.22 eV, where a negative one is downhill. That doesn't show that the step occurs, and the product may have lower forms.", "series": ["Core levels after a step on several surfaces: first Hf(NEtMe)₄ binds at X–H and loses NEtMe as HNEtMe; and in this step the grafted group loses NEtMe as HNEtMe to another X–H, changing the surface", "Core levels after a step on amorphous Ta₂O₅ with 4.7 OH per nm²: first M(NEtMe)₄ binds at O–H and loses NEtMe as HNEtMe; and in this step the grafted group loses NEtMe as HNEtMe to another O–H, changing the central atom M", "Core levels after a step on amorphous Ta₂O₅ with 4.7 OH per nm²: first HfL₄ binds at O–H and loses L as HL; and in this step the grafted group loses L as HL to another O–H, changing the ligand L", "Core levels after a step on amorphous Ta₂O₅ with 4.7 OH per nm²: Hf(NEtMe)₄ loses one NEtMe after another, the first as it arrives from the gas, changing the number of ligands already lost"], "slab": "The slab was cut from a glass that the learned potential PET-MAD-S 1.6 quenched from the melt, and that r²SCAN+rVV10 relaxed to zero stress. Its lower part is held, and carries three split water molecules. That potential placed the water, and annealed the slab, and r²SCAN+rVV10 then chose among several forms. Here its cell has 66 O, 24 Ta, 26 H, Hf, 6 C and 2 N in all, on 1.27 nm², which makes 0.79 of the added species per nm². This is one patch of 1.3 nm² of one glass, whose sites differ from each other and from other patches'. The clean face is metastable, as a rearranged form of a slab of 102 atoms lies about 1.0 eV lower in r²SCAN+rVV10.", "definition": "A binding energy is the energy that takes one electron out of that atom's core shell, with the other electrons relaxed and the nuclei held, as in the main line of an X-ray photoelectron spectrum (XPS). It counts from the clean face's vacuum level, with the substrate's own lines held where they are on the clean face, as spectra are aligned in practice. A measured spectrum counts from the sample's Fermi level, and so lies several eV lower, so it's the distances between the lines here, the substrate's included, that compare with one. A shift is this line less the other, so that a positive one is a higher binding energy. Its initial-state part is the change in the depth of the shell's Kohn–Sham level without a hole, and its final-state part is the rest, which is negative where the hole is better screened. Satellites, multiplets and vibrations are left out.", "method": "Plane-wave PAW DFT in VASP 6.6.1, in r²SCAN, HSE06 and PBEsol, all on that one structure, with a cutoff of 450 eV, real-space projectors, Gaussian smearing of 0.05 eV, the Γ point, and the Coulomb kernel cut off across the vacuum. The PAW files are O, Ta_pv, H, Hf_sv_GW, C and N_GW. Each energy is the difference of two self-consistent total energies, with and without the hole (ΔSCF). The hole is spherical and has no spin, and the rest of the core is frozen. The runs have no spin. The electron leaves the slab. Our own classical correction turns the thin slab, with a hole in every cell, into a thick solid with one hole. It treats the hole as a charge in a layered dielectric (after Komsa and Pasquarello, Phys. Rev. Lett. 110, 095505, 2013), whose permittivity is the slab's own answer to a field in r²SCAN. With a hole the bands' fillings are held, with few or no empty bands, so VASP's warnings of too few bands and of their order are expected. The energy is minimised until a step gains under 3 meV, or for at most 16 steps (twice, if those still gain over 30), in PBEsol from the ground state's orbitals, and then in each other functional from the last one's. That aims at the state which grows out of the ground state, though where the hole pulls an empty level down, electrons can drift into it. Charges are Bader's, from critic2, and count the hole's own. They're only a rough guide to a shift, since a hole makes its atom's basin swell, and the border between two atoms of one element moves easily. So a species' gain of Bader electrons overstates what the hole draws from the slab, most of all where its atom is bonded to the surface. A bond here is a distance within about 0.4 Å of the sum of two covalent radii.", "scale": "The calculation gives only differences, so each functional is made to match one measured line of each element, which no shift depends on: Hf 4f7/2 at 14.2 eV from the Fermi level in hafnium (as given by the X-Ray Data Booklet), with HSE06 made to match r²SCAN on HfCl4 gas instead; N 1s at 405.52 eV in NH3 gas (as given by Jana and Herbert, 2023); C 1s at 290.84 eV in CH4 gas (as given by Wang and Chong, 2025); O 1s at 539.9 eV in H2O gas (as given by Ozaki et al., 2016); Ta 4f7/2 at 21.6 eV from the Fermi level in tantalum (as given by the X-Ray Data Booklet), with HSE06 made to match r²SCAN on TaCl5 gas instead. ", "known_errors": "Our lab check was on OH, water and small molecules on oxides, half of them on TiO₂. r²SCAN missed 14 measured shifts between two lines of one element in one sample by 0.30 eV on average, or 11% of their mean size (HSE06 by 0.31 eV and PBEsol by 0.29 eV), and by 1.1 at most, and had the right sign in 14 of the 14 of 0.2 eV or more. It missed 4 distances between lines of unlike elements by 0.34 eV on average, or 0.16% (HSE06 by 0.26 eV and PBEsol by 0.53 eV), and by 0.5 at most. That met our own marks. It had no case like this one, with such a species on this sort of substrate, so these values' errors may be larger. A transition metal's own line in a compound is less sure: r²SCAN missed 6 measured shifts of Ti, Cr, Fe and Co between gases by 0.45 eV on average, or 18% (HSE06 by 0.30 eV). The scale of Hf and Ta is set in a metallic crystal, and carries over to other materials less well. On such scales r²SCAN's binding energies of gases were off from measurements by -0.1 to +0.1 eV for Sn, -1.2 to -0.3 eV for Ti, -1.1 to -0.3 eV for Cr, +0.3 to +0.4 eV for Fe and +0.2 to +0.9 eV for Co (at most 0.3%), and no other element was tested. A distance between such a line and another element's has that error too, and shifts between like compounds should be surer. On the molecules by which we chose the PAW files, r²SCAN's shifts differed on average from those of all-electron PySCF, whose whole core relaxes, by 0.04 eV for Hf (2%; 3 molecules; 0.25 eV in the final-state part alone), 0.04 eV for N (1%; 8 molecules; 0.02 eV in the final-state part alone), 0.05 eV for C (1%; 10 molecules; 0.03 eV in the final-state part alone), 0.03 eV for O (2%; 8 molecules; 0.05 eV in the final-state part alone) and 0.19 eV for Ta (6%; 3 molecules; 0.07 eV in the final-state part alone). In tests on a few insulators and semiconductors, a line moved by 0.03 eV on average and 0.16 at most with the holes twice as far apart, at the same coverage (21 holes, in PBEsol); by 0.03 eV on average and 0.10 at most with a thicker slab (9 holes, in PBEsol); by 0.01 eV on average and 0.08 at most with a finer k-mesh (15 holes, in PBEsol); by 0.03 eV on average and 0.13 at most with a cutoff of 600 eV and exact projectors (9 holes, in r²SCAN). Between our thin slabs of one compound, the distance of the substrate's own lines from each other varies by up to about 0.4 eV (0.7 in SrTiO₃). No shift of a surface species from a free molecule was checked against measurements, and such a one also has the error of the face's vacuum level. The lines are for this coverage, and include the field of the species in the other cells. In three PBEsol tests outside metals, a quarter of the coverage moved a line by 0.14 to 0.37 eV, or 14 to 27% of the species' change to the vacuum level. A line also depends on its structure: bonds 0.02 Å shorter moved one molecule's Hf 4f by 0.22 eV.", "substrate": {"about": "Its own lines are of a hole on one atom near the clean slab's middle, which is only 6 Å under its outermost atoms, moved by their initial-state shifts to the mean of that element's atoms there.", "binding_energy_eV": {"Ta 4f7/2": {"r²SCAN": 31.09, "HSE06": 31.19, "PBEsol": 30.48}, "O 1s": {"r²SCAN": 535.23, "HSE06": 535.32, "PBEsol": 535.34}}, "standard_deviation_of_those_atoms'_levels_in_r²SCAN_eV": {"Ta": 0.24, "O": 0.39}, "electronic_permittivity_in_the_slab's_middle_in_r²SCAN": 4.7, "change_of_the_vacuum_level_from_the_clean_face's_in_r²SCAN_eV": -0.24}, "lines": [{"line": "Hf 4f7/2", "atom": "Hf1", "which_is": "Hf in C6H16HfN2, bonded to 2 N, and to 3 O of the surface", "atoms_like_it_with_itself": 1, "bond_lengths_ang": {"N": [2.01, 2.02], "surface O": [2.05, 2.13, 2.14]}, "height_over_the_clean_face's_outermost_heavy_atom_ang": 0.2, "binding_energy_eV": {"r²SCAN": 20.41, "HSE06": 20.42, "PBEsol": 20.09}, "shifts": [{"from": "free Hf(NEtMe)4's Hf bonded to 4 N", "eV": {"r²SCAN": 0.28, "HSE06": 0.3, "PBEsol": 0.22}, "initial-state_part_in_r²SCAN_eV": 0.96, "final-state_part_in_r²SCAN_eV": -0.68}], "in_r²SCAN": {"bader_charge_without_and_with_the_hole_e": [2.45, 2.51], "species'_gain_of_bader_electrons_with_the_hole": 0.36, "correction_for_the_hole's_images_already_included_eV": 2.84}}, {"line": "N 1s", "atom": "N2", "which_is": "N in C6H16HfN2, bonded to 2 C and Hf", "atoms_like_it_with_itself": 2, "bond_lengths_ang": {"C": [1.45, 1.46], "Hf": [2.02]}, "height_over_the_clean_face's_outermost_heavy_atom_ang": 1.5, "binding_energy_eV": {"r²SCAN": 402.43, "HSE06": 402.46, "PBEsol": 402.58}, "shifts": [{"from": "free Hf(NEtMe)4's N bonded to 2 C and Hf", "eV": {"r²SCAN": -0.33, "HSE06": -0.35, "PBEsol": -0.35}, "initial-state_part_in_r²SCAN_eV": 0.38, "final-state_part_in_r²SCAN_eV": -0.71}], "in_r²SCAN": {"bader_charge_without_and_with_the_hole_e": [-1.28, -1.19], "species'_gain_of_bader_electrons_with_the_hole": 0.17, "correction_for_the_hole's_images_already_included_eV": 2.96}}, {"line": "C 1s", "atom": "C3", "which_is": "C in C6H16HfN2, bonded to 2 H, N and C", "atoms_like_it_with_itself": 2, "bond_lengths_ang": {"H": [1.1, 1.1], "N": [1.45], "C": [1.52]}, "height_over_the_clean_face's_outermost_heavy_atom_ang": 1.6, "binding_energy_eV": {"r²SCAN": 290.37, "HSE06": 290.41, "PBEsol": 290.37}, "shifts": [{"from": "free Hf(NEtMe)4's C bonded to 2 H, N and C", "eV": {"r²SCAN": -0.45, "HSE06": -0.45, "PBEsol": -0.47}, "initial-state_part_in_r²SCAN_eV": 0.22, "final-state_part_in_r²SCAN_eV": -0.67}], "in_r²SCAN": {"bader_charge_without_and_with_the_hole_e": [0.4, -0.73], "species'_gain_of_bader_electrons_with_the_hole": 0.11, "correction_for_the_hole's_images_already_included_eV": 2.98}}, {"line": "C 1s", "atom": "C4", "which_is": "C in C6H16HfN2, bonded to 3 H and N", "atoms_like_it_with_itself": 2, "bond_lengths_ang": {"H": [1.09, 1.1, 1.1], "N": [1.45]}, "height_over_the_clean_face's_outermost_heavy_atom_ang": 2.4, "binding_energy_eV": {"r²SCAN": 290.35, "HSE06": 290.39, "PBEsol": 290.31}, "shifts": [{"from": "free Hf(NEtMe)4's C bonded to 3 H and N (the mean of 4 such atoms, at 290.79 eV in r²SCAN, which lie from 290.73 to 290.92)", "eV": {"r²SCAN": -0.44, "HSE06": -0.42, "PBEsol": -0.46}, "initial-state_part_in_r²SCAN_eV": 0.18, "final-state_part_in_r²SCAN_eV": -0.62}], "in_r²SCAN": {"bader_charge_without_and_with_the_hole_e": [0.34, -0.75], "species'_gain_of_bader_electrons_with_the_hole": 0.13, "range_of_the_like_atoms'_initial-state_shifts_from_this_one_eV": [0.0, 0.24], "correction_for_the_hole's_images_already_included_eV": 3.07}}, {"line": "C 1s", "atom": "C5", "which_is": "C in C6H16HfN2, bonded to 3 H and C", "atoms_like_it_with_itself": 2, "bond_lengths_ang": {"H": [1.09, 1.09, 1.09], "C": [1.52]}, "height_over_the_clean_face's_outermost_heavy_atom_ang": 0.5, "binding_energy_eV": {"r²SCAN": 289.42, "HSE06": 289.44, "PBEsol": 289.4}, "shifts": [{"from": "free Hf(NEtMe)4's C bonded to 3 H and C", "eV": {"r²SCAN": -0.69, "HSE06": -0.68, "PBEsol": -0.71}, "initial-state_part_in_r²SCAN_eV": 0.07, "final-state_part_in_r²SCAN_eV": -0.76}], "in_r²SCAN": {"bader_charge_without_and_with_the_hole_e": [-0.01, -1.13], "species'_gain_of_bader_electrons_with_the_hole": 0.07, "range_of_the_like_atoms'_initial-state_shifts_from_this_one_eV": [0.0, 0.23], "correction_for_the_hole's_images_already_included_eV": 2.88}}, {"line": "O 1s", "atom": "O6", "which_is": "surface O bonded to H and Ta, and to Hf of the species", "atoms_like_it_with_itself": 1, "bond_lengths_ang": {"H": [0.96], "Ta": [2.1], "species Hf": [2.14]}, "height_over_the_clean_face's_outermost_heavy_atom_ang": -0.9, "binding_energy_eV": {"r²SCAN": 536.69, "HSE06": 536.73, "PBEsol": 536.67}, "shifts": [{"from": "the substrate's own line", "eV": {"r²SCAN": 1.46, "HSE06": 1.42, "PBEsol": 1.33}, "initial-state_part_in_r²SCAN_eV": 0.35, "final-state_part_in_r²SCAN_eV": 1.11}], "in_r²SCAN": {"bader_charge_without_and_with_the_hole_e": [-1.34, -0.82], "correction_for_the_hole's_images_already_included_eV": 2.65}}, {"line": "O 1s", "atom": "O7", "which_is": "surface O bonded to 2 Ta, and to Hf of the species", "atoms_like_it_with_itself": 1, "bond_lengths_ang": {"Ta": [1.97, 2.08], "species Hf": [2.13]}, "height_over_the_clean_face's_outermost_heavy_atom_ang": -1.9, "binding_energy_eV": {"r²SCAN": 535.12, "HSE06": 535.19, "PBEsol": 535.21}, "shifts": [{"from": "the substrate's own line", "eV": {"r²SCAN": -0.11, "HSE06": -0.12, "PBEsol": -0.13}, "initial-state_part_in_r²SCAN_eV": -0.25, "final-state_part_in_r²SCAN_eV": 0.14}], "in_r²SCAN": {"bader_charge_without_and_with_the_hole_e": [-1.27, -0.78], "correction_for_the_hole's_images_already_included_eV": 2.56}}, {"line": "O 1s", "atom": "O8", "which_is": "surface O bonded to Ta, and to Hf of the species", "atoms_like_it_with_itself": 1, "bond_lengths_ang": {"Ta": [1.87], "species Hf": [2.05]}, "height_over_the_clean_face's_outermost_heavy_atom_ang": 0.0, "binding_energy_eV": {"r²SCAN": 534.7, "HSE06": 534.73, "PBEsol": 534.81}, "shifts": [{"from": "the substrate's own line", "eV": {"r²SCAN": -0.54, "HSE06": -0.58, "PBEsol": -0.53}, "initial-state_part_in_r²SCAN_eV": -0.6, "final-state_part_in_r²SCAN_eV": 0.06}], "in_r²SCAN": {"bader_charge_without_and_with_the_hole_e": [-1.17, -0.71], "correction_for_the_hole's_images_already_included_eV": 2.67}}], "agreement_of_the_functionals": {"shifts_whose_sign_they_agree_on": 8, "shifts_whose_sign_they_disagree_on": 0, "their_mean_span": "0.05 eV, or 9% of the shifts' mean size"}, "clean_face's_top_atoms'_binding_energies_in_r²SCAN_eV": ["O bonded to H and Ta, 1.2 Å deep: 535.55", "O bonded to H and Ta, 0.3 Å deep: 537.35", "O bonded to H and 2 Ta, 1.8 Å deep: 536.95", "O bonded to 2 Ta, 3.0 Å deep: 535.31", "O bonded to 3 Ta, 2.8 Å deep: 535.59"], "structure": {"about": "In Å, with z along the outward normal. The atoms with lines are numbered, and the rest of the species and the slab's nearest atoms follow.", "cell_ang": [[11.128, 0.0, 0.0], [-0.443, 11.412, 0.0], [0.0, 0.0, 26.0]], "atoms": ["Hf1 0.00 0.00 0.00", "N2 -1.46 0.50 1.31", "C3 -2.88 0.74 1.40", "C4 1.42 -1.73 2.24", "C5 -3.68 0.14 0.26", "O6 -1.25 -1.33 -1.12", "O7 0.39 0.24 -2.08", "O8 0.89 1.83 -0.23", "C 3.80 -1.19 0.38", "C 2.40 -1.68 0.01", "N 1.34 -1.21 0.89", "H 3.80 -0.10 0.52", "H 4.15 -1.63 1.31", "H 4.52 -1.44 -0.40", "H 2.41 -2.78 -0.02", "H 2.18 -1.37 -1.02", "H 0.53 -1.46 2.81", "H 1.49 -2.83 2.23", "H 2.30 -1.35 2.79", "C -0.74 1.10 2.42", "H -3.60 -0.95 0.26", "H -3.34 0.50 -0.71", "H -4.73 0.40 0.37", "H -3.06 1.83 1.44", "H -3.25 0.35 2.36", "H 0.35 0.98 2.31", "H -1.01 0.63 3.38", "H -0.93 2.18 2.50", "H -1.74 -2.13 -0.89", "Ta 1.09 2.20 -2.06", "Ta -0.85 -0.88 -3.13", "H 3.37 0.72 -1.27", "O 0.69 -2.28 -2.91", "O 3.69 -1.01 -3.20", "O -2.08 0.56 -3.24", "O 1.73 1.79 -3.92", "O -0.63 2.73 -2.67", "O -1.98 -2.34 -3.60", "O 3.11 6.16 -0.56", "O 3.05 1.27 -1.99", "O 1.94 3.93 -1.89", "O -0.11 -0.52 -4.85", "H 3.07 5.57 0.20", "O 2.92 7.58 -3.01", "Ta 3.23 0.68 -3.99"]}, "run_times": ["the ground state of a slab in VASP, in PBEsol and then r²SCAN and then HSE06, with its answer to a field (125 atoms): 2,461 s on 16 vCPUs (AMD EPYC).", "a core hole of a slab in VASP, in PBEsol and then r²SCAN and then HSE06, 8 runs (125 atoms): 1,170 to 1,497 s each on 16 vCPUs (AMD EPYC, Intel Xeon)."]}